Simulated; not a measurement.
{"formula": "Cu2HgSiSe2S2", "space_group": "Fmm2", "property": "point defect", "of": {"defect": "F on Se's site"}, "method": {"name": "r²SCAN supercell at one k-point, searched from several starting structures in PBEsol, corrected for its size, and set against HSE06's band edges", "program": "VASP 6.6.1, with our DFT code for the band edges and the permittivity, and pydefect 0.10.1 for the correction"}, "notes": ["F₂ is taken as no richer than at 1000 K and 1 bar, and all else is at 0 K.", "The remaining notes are on the crystal's structure and ground state.", "r²SCAN puts Cu's and Ag's filled d levels too high, so such a compound's gap is typically 0.6 to 1.1 eV too narrow, and can close."], "caution": "Some of these results are doubtful; see the notes after them.", "values": {"host_band_gap_eV": 1.32, "stable_charges": [1, -1], "further_charges_may_be_stable": true, "transition_levels": [{"charges": "+1/-1", "above_valence_band_eV": 1.3, "below_conduction_band_eV": 0.02}], "formation_energy_with_fermi_level_at_valence_band_top_eV": {"+1": 0.39, "-1": 2.99}, "formation_energy_with_fermi_level_in_mid_gap_eV": 1.05, "growth_for_these_energies": {"favours_the_defect": "most", "chemical_potentials_from_elements_at_0_K_eV": {"F": -4.09, "Se": -0.52}, "in_equilibrium_with": ["the phases into which the crystal would decompose, in its place", "elemental Hg", "solid Hg₂SiSe₄ (structure by analogy)", "solid SiF₄ from the Materials Project"]}}, "structure": {"cell": {"a": 7.92, "b": 7.962, "c": 10.574}, "sites": [["Cu", "8b", 0.25, 0.25, 0], ["Hg", "4a", 0, 0, 0.2376], ["Si", "4a", 0, 0, 0.7272], ["Se", "8c", 0, 0.2195, 0.8681], ["S", "8d", 0.2167, 0, 0.6043]], "relaxed_in": "r²SCAN", "starting_structure": "a calculated one from the Open Quantum Materials Database"}, "ground_state": {"method": "r²SCAN", "program": "our DFT code", "energy_above_hull_meV_per_atom": 23, "magnetic_order": "none"}, "notes_on_the_results": {"notes": ["Charges from +1 to −1 were calculated, in a supercell of 48 atoms whose images lie 10.3 Å apart. There, at one mean-value k-point, away from Γ, VASP relaxed eleven defect structures with PBEsol, and then, with r²SCAN, the best at each charge that the defect held. A relaxation stops, often at its first step in the second functional, once it is predicted to gain under 4 meV more in the first or 8 meV in the second, and that gain is counted. One that runs out of steps may have up to 50 meV left. The size correction (after Kumagai and Oba) uses a static permittivity of 10.9 to 17.2 by axis, from our DFT code's perturbation theory with r²SCAN. That functional gives this crystal a direct gap of only 0.53 eV, so the permittivity is a rough one, from a coarse k-mesh that avoids the points of high symmetry.", "Aligned by the mean electrostatic potential, HSE06's valence-band top lies 0.66 eV below r²SCAN's, and its conduction-band bottom 0.11 eV above r²SCAN's, whose gap is 0.54 eV with the supercell's settings. These values leave out spin–orbit coupling, which hardly changes the ground state's gap. Unless it is said below, a deep level stays put while those edges move, so its depth changes by that edge's shift.", "The level (+1/−1) takes more than one electron at once, but there the charge 0 lies 0.00 eV higher by a hydrogen-like estimate, so near that a negative U isn't shown.", "At a charge of +1, it has 1 Si at 1.61 Å, where Se had 1 Si at 2.30 Å, 2 Cu at 2.43 Å and 1 Hg at 2.63 Å (of which 2 Cu are now 3.51 to 3.55 Å away and 1 Hg is now 3.17 Å away), and lies 0.8 Å off the site. At a charge of −1, it has 1 Si at 1.69 Å, 1 Cu at 2.51 Å and 1 Hg at 2.78 Å, where Se had 1 Si at 2.30 Å, 2 Cu at 2.43 Å and 1 Hg at 2.63 Å (of which 1 Cu is now 3.83 Å away), and lies 1.3 Å off the site, and one Hg atom has moved 1.2 Å towards the defect's site.", "These energies put the crystal 23 meV per atom above its competing phases of other formulas, which is within the functional's error, so it is taken as level with them, which narrows the chemical potentials' range or fixes them.", "The level (+1/−1) lies so near the conduction-band bottom that the charge −1 may not be stable. Only the nearest neighbours are listed, so longer bonds may be left out."], "on_the_method": {"known_error": "Twenty donors' levels were 0.15 eV from measured ones on average, but the seven deeper than 0.1 eV were 0.4 off and the worst 1.4; formation energies were 0.5 eV off for Schottky and Frenkel pairs, nearly all in halides, and a like calculation of neutral oxygen vacancies was 0.8 eV off."}}, "run_times": {"this_property": ["Our DFT code, r²SCAN single point (8 atoms, 4×4×4 k-mesh): 5 s on 4 vCPUs (AMD EPYC).", "Our DFT code, HSE06 single point with band energies (8 atoms, 5×5×5 k-mesh, bands at 2 k-points): 83 s on 16 vCPUs (AMD EPYC).", "Our DFT code, r²SCAN single point with band energies (8 atoms, 5×5×5 k-mesh, bands at 4 k-points): 11 s on 4 vCPUs (AMD EPYC).", "Our DFT code, r²SCAN DFPT permittivity and Born charges with their ground state (8 atoms, 4×4×4 k-mesh): 7.1 min on 4 vCPUs (AMD EPYC).", "Our DFT code, r²SCAN DFPT Γ-point phonons with their ground state (8 atoms, 4×4×4 k-mesh): 27 s on 16 vCPUs (AMD EPYC).", "pydefect, finite-size charge corrections, 10 runs: 2 to 4 s each on 4 vCPUs (AMD EPYC), summing to 23 s.", "Its runs, timed or not, include those on the perfect crystal, and any on an element, but not those behind its hull of competing phases."]}}